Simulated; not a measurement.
{"formula": "MoCr5Si2", "space_group": "P-4m2", "property": "plasma frequency and Fermi velocity", "method": {"name": "r²SCAN", "program": "The DFT code and BoltzTraP2 26.3.1", "known_error": "In our tests on 28 metals, its plasma frequencies missed the measured ones by 13% in the median and were mostly too high, most of all in the magnets Fe and FeSn, at 1.7 and 2.6 times the measured."}, "notes": ["BoltzTraP2 interpolated the bands from 533 irreducible k-points. The sums over the Fermi surface are at 300 K, without spin–orbit coupling. The plasma frequency is Drude's, unscreened. All electrons are taken to have one mean free path λ, which isn't calculated. Correlations that make electrons heavier are left out.", "These are the figures of the magnetic order that is given, and can change much with that order.", "The remaining notes are on the crystal's structure and ground state.", "r²SCAN puts the magnetic metals Cr, Fe and Co too low in energy beside many of their compounds, so one that has been made can seem unstable, most of all where that element is among its competing phases.", "r²SCAN can give a metal moments that are too large, or that the real one lacks, and can choose the wrong order."], "caution": "The crystal's structure or ground state is in some doubt; see the notes after the results.", "values": {"plasma_frequency_eV": 4.26, "rms_fermi_velocity_1e5_m_per_s": 3.82, "resistivity_times_mean_free_path_1e-16_ohm_m2": 10.5, "lowest_plasma_frequency_eV": 4.08, "highest_plasma_frequency_eV": 4.61, "resistivity_times_mean_free_path_along_best_axis_1e-16_ohm_m2": 9.26, "resistivity_times_mean_free_path_along_worst_axis_1e-16_ohm_m2": 11.3}, "structure": {"cell": {"a": 4.583, "c": 4.637}, "sites": [["Mo", "1a", 0, 0, 0], ["Cr", "1d", 0, 0, 0.5], ["Cr", "4k", 0.253, 0.5, 0.2491], ["Si", "2g", 0, 0.5, 0.7394]], "relaxed_in": "r²SCAN", "starting_structure": "a calculated one from the Open Quantum Materials Database"}, "ground_state": {"method": "r²SCAN", "program": "dft", "energy_above_hull_meV_per_atom": 43, "magnetic_order": "antiferromagnetic"}, "notes_on_the_results": {"notes": ["The plasma frequency is 4.08 eV in the ab plane and 4.61 along c, with a root mean square of 4.26. On their own k-mesh, these sums have 0.58 states per eV and atom at the Fermi level.", "The resistivity times λ is 11.3 × 10⁻¹⁶ Ω m² in the ab plane and 9.26 along c, with a harmonic mean of 10.5.", "The remaining notes are on the crystal's structure and ground state.", "In its magnetic order, a distortion strains the crystal by up to 0.2%, which is averaged out in the structure that is given."]}, "run_times": {"this_property": ["r²SCAN single point with band energies, 3 runs (8 atoms, 896 k-points, spin-polarised): from 33 s (bands at 196 k-points) to 49 s (bands at 533 k-points) on 16 vCPUs (AMD EPYC), summing to 2.0 min.", "BoltzTraP2, band interpolation and Boltzmann transport, 2 runs (8 atoms, 12 bands): 5 s (196 irreducible k-points) and 5 s (533 irreducible k-points) on 4 vCPUs (AMD EPYC).", "Together these used 32 vCPU-minutes."]}}